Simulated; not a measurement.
{"formula": "Ba2AlBiAs", "space_group": "P2_1/m", "property": "plasma frequency and Fermi velocity", "method": {"name": "r²SCAN+rVV10", "program": "The DFT code and BoltzTraP2 26.3.1", "known_error": "In our tests on 28 metals, its plasma frequencies missed the measured ones by 13% in the median and were mostly too high, most of all in the magnets Fe and FeSn, at 1.7 and 2.6 times the measured."}, "notes": ["BoltzTraP2 interpolated the bands from 429 irreducible k-points. The sums over the Fermi surface are at 300 K, without spin–orbit coupling. The plasma frequency is Drude's, unscreened. All electrons are taken to have one mean free path λ, which isn't calculated. Correlations that make electrons heavier are left out."], "caution": "Some of these results are doubtful; see the notes after them.", "values": {"plasma_frequency_eV": 2.61, "rms_fermi_velocity_1e5_m_per_s": 5.01, "resistivity_times_mean_free_path_1e-16_ohm_m2": 38.8, "lowest_plasma_frequency_eV": 0.83, "highest_plasma_frequency_eV": 4.27, "resistivity_times_mean_free_path_along_best_axis_1e-16_ohm_m2": 15.0, "resistivity_times_mean_free_path_along_worst_axis_1e-16_ohm_m2": 313}, "structure": {"cell": {"a": 7.767, "b": 4.693, "c": 10.407, "beta": 107.27}, "sites": [["Ba", "2e", 0.2114, 0.25, 0.3976], ["Ba", "2e", 0.2458, 0.25, 0.9803], ["Al", "2e", 0.5169, 0.25, 0.739], ["Bi", "2e", 0.6857, 0.25, 0.2988], ["As", "2e", 0.8339, 0.25, 0.8256]], "relaxed_in": "r²SCAN+rVV10", "starting_structure": "a calculated one from the Alexandria database"}, "ground_state": {"method": "r²SCAN+rVV10", "program": "dft", "energy_above_hull_meV_per_atom": 108, "magnetic_order": "none"}, "notes_on_the_results": {"notes": ["The plasma frequency is 4.27 eV along b, 1.24 at 7° from the normal to the bc plane and 0.83 at 7° from c, with a root mean square of 2.61. On their own k-mesh, these sums have 0.38 states per eV and atom at the Fermi level.", "The resistivity times λ is 15.0 × 10⁻¹⁶ Ω m² along b, 138 at 6° from the normal to the bc plane and 313 at 6° from c, with a harmonic mean of 38.8.", "Its free electrons move almost only along one direction. Such a metal often opens a gap by a Peierls distortion, which needs a larger cell or less symmetry than the relaxation allows."]}, "run_times": {"this_property": ["r²SCAN+rVV10 single point with band energies, 5 runs (10 atoms, 120 k-points): from 17 s (bands at 63 k-points) to 35 s (bands at 429 k-points) on 16 vCPUs, summing to 2.1 min.", "BoltzTraP2, band interpolation and Boltzmann transport, 3 runs (10 atoms, 3 bands): from 3 s (63 irreducible k-points) to 3 s (429 irreducible k-points) on 4 vCPUs (Intel Xeon), summing to 9 s.", "Together these used 35 vCPU-minutes."]}}